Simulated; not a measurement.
{"property": "hyperfine couplings of a paramagnetic defect, as ESR and ENDOR would see them", "host": "rock-salt MgO", "formula": "MgO", "defect": "Na on a site of Mg next to an interstitial H", "symbol": "Na_Mg–H_i", "charge": -1, "spin_S": "1/2", "method": "Every coupling is calculated by DFT, and not measured, in the plane-wave PAW program VASP 6.6.1 (a patched build), with the tensors as in Szász, Hornos, Marsman and Gali (Phys. Rev. B 88, 075202). Each is under its method's name: the screened hybrid HSE06; DD-PBE0, an unscreened hybrid with a share of 1/ε∞ = 0.333 of exact exchange (with ε∞ from r²SCAN in our DFT code); the meta-GGA r²SCAN; or the GGA PBEsol. With less exact exchange a trapped carrier tends to spread further. The cell has 160 sites, on r²SCAN's lattice from our DFT code, with the Γ point alone, a cutoff of 405 eV and the PAW files H, Mg_pv, Na_pv and O. The starting structure and the spin came from an earlier search over sites, shapes and spins, in r²SCAN and HSE06 in our DFT code. HSE06 relaxed it at that spin, aiming at forces under 0.05 eV/Å. Each method was then made self-consistent at that one structure and spin, from HSE06's orbitals. The contact term includes VASP's perturbative term for the core's polarisation at O, which VASP finds with a GGA's potential in every method. It leaves out the frozen core's polarisation at Mg and Na. The calculation is scalar-relativistic, with no spin–orbit coupling, and so has no g shift and no orbital term. It has no vibrations either. Nuclear spins, moments and abundances are from EasySpin's table, after Stone (IAEA INDC(NDS)-0658 and 0650).", "lab_check": "For nuclei other than transition-metal guests' own, the method passed its check against 73 measured couplings of 45 centres: HSE06's median error in a coupling's size was 7%, with 65 within 30%. DD-PBE0's was 7%, r²SCAN's 10% and PBEsol's 19%. HSE06's median error in 16 measured quadrupole couplings' sizes was 8%, and 58 of 71 centres had the point group of their source's model. Signs weren't checked, and many of the measured values were read from abstracts or from others' tables. Another 8 measured centres have no finished calculation.", "known_error": "In tests in HSE06 on a few centres, the largest coupling of the atom with the most spin changed by up to 7% in a cell twice as large (5 centres, in SiC, AlN, Si₃N₄ and HfO₂), by up to 3% with a higher cutoff and finer grids (9 centres), and by under 1% when relaxed further (10). In the first two of those tests, weaker couplings changed by up to 11% and 6%. All of those were at the Γ point. For five more centres in smaller cells of InGaZnO₄, In₂O₃ and ZnO, three of them at a mean-value point, the higher cutoff and finer grids changed none by over 4%. In narrower gaps the spin reaches further, and the errors are larger: for Se⁺ in Si, in PBEsol, 512 sites on a mesh changed the nearest Si's coupling by about 20%, and a weaker one by over a factor of two. Each PAW file was tested on a few small radicals or free ions, against all-electron X2C in PySCF in the same functional, with the coupling's operator by our own code. Each isotope below has VASP's error in a for the worst test with s-like spin, and for the worst with pure p or d spin, whose a comes from polarisation alone, where there was such a test. Those errors are percentages of the all-electron HSE06 value, and a positive one lies on the side away from zero. With p or d spin, much of r²SCAN's and PBEsol's difference from HSE06 in a is this error in the core's treatment, so b and the atoms' spins compare the functionals more fairly. The field gradients weren't tested in that way. Quadrupole couplings of B, Zn, Ga, Ge and In may be somewhat off. Searching 61 defects again, with three times the random moves, found a lower state at 7 of their 183 stable charges (4%).", "definitions": "Couplings are for H = S·A·I, with the state's whole spin S, and include the sign of the isotope's magnetic moment. The isotropic part a is the contact term. The axial part b is half of the dipolar principal value of largest size, so an axial tensor has a + 2b along its axis and a − b across it. At g = 2, 28.0 MHz splits a line by 1 mT. Vzz is the electric field gradient's principal value of largest size, and η is |Vxx − Vyy|/|Vzz|. In the methods other than HSE06, b and Vzz are from the principal values whose axes lie nearest to HSE06's. An atom's spin is the net spin, in electrons, of all the space that is nearer to it than to any other atom, so a vacancy's is shared among its neighbours. The parts by angular momentum are those within its PAW sphere, which misses much of a diffuse orbital and can take in some of a neighbour's. Places are in Å from the defect's middle. They and the axes are in the Cartesian frame of the primitive cell below. A small v is a vacancy.", "notes": ["In the search this charge was never the lowest, at any Fermi level in the gap, so it would be seen only out of equilibrium, as after light or irradiation."], "structure_in_HSE06": {"in_words": "One Na lies on a 6-fold site of Mg, with 1 H at 1.84 Å and 6 O at 2.18 to 2.30 Å. One H lies between the sites, with 1 Na at 1.84 Å, 3 Mg at 1.86 Å and 4 O at 1.95 to 2.00 Å. Those two atoms are 1.84 Å apart.", "atoms_as_element_x_y_z_spin": ["Na -0.53 0.53 -0.53 0.00", "H 0.53 -0.53 0.53 0.54", "Mg 1.62 -1.62 -0.50 0.00", "Mg -0.50 -1.62 1.62 0.00", "Mg 1.62 0.50 1.62 0.00", "O -0.54 -1.77 -0.54 0.11", "O 1.77 0.54 -0.54 0.11", "O -0.54 0.54 1.77 0.11", "O 1.68 -1.68 1.68 0.10", "O -0.49 2.71 -0.49 0.00", "O -2.71 0.49 -0.49 0.00", "O -0.49 0.49 -2.71 0.00", "Mg -2.58 2.58 -0.49 0.00", "Mg -2.58 0.49 -2.58 0.00", "Mg -0.49 2.58 -2.58 0.00"]}, "spin_on_all_atoms_by_element": {"HSE06": {"H": 0.54, "Mg": 0.02, "Na": 0.0, "O": 0.44}, "DD-PBE0": {"H": 0.55, "Mg": 0.02, "Na": 0.0, "O": 0.43}, "r²SCAN": {"H": 0.52, "Mg": 0.02, "Na": 0.0, "O": 0.45}, "PBEsol": {"H": 0.48, "Mg": 0.05, "Na": 0.0, "O": 0.47}}, "isotopes": {"¹H": {"I": "1/2", "γ/2π_MHz/T": 42.577, "natural_abundance_percent": 99.9885, "tests_on_radicals": {"with s-like spin": {"all_electron_a_in_HSE06_MHz": 1440, "VASP's_error_percent": {"HSE06": 0, "r²SCAN": 1, "PBEsol": 0}}}}, "²³Na": {"I": "3/2", "γ/2π_MHz/T": 11.269, "Q_barn": 0.104, "natural_abundance_percent": 100.0, "tests_on_radicals": {"with s-like spin": {"all_electron_a_in_HSE06_MHz": 877, "VASP's_error_percent": {"HSE06": -3, "r²SCAN": -13, "PBEsol": -3}}}}, "¹⁷O": {"I": "5/2", "γ/2π_MHz/T": -5.774, "Q_barn": -0.0256, "natural_abundance_percent": 0.038, "tests_on_radicals": {"with s-like spin": {"all_electron_a_in_HSE06_MHz": -275, "VASP's_error_percent": {"HSE06": 3, "r²SCAN": 15, "PBEsol": 6}}, "with pure p spin": {"all_electron_a_in_HSE06_MHz": -58.8, "VASP's_error_percent": {"HSE06": 5, "r²SCAN": 69, "PBEsol": 19}}, "VASP's_error_in_b_in_HSE06_percent": 2}}, "²⁵Mg": {"I": "5/2", "γ/2π_MHz/T": -2.608, "Q_barn": 0.199, "natural_abundance_percent": 10.0, "tests_on_radicals": {"with s-like spin": {"all_electron_a_in_HSE06_MHz": -177, "VASP's_error_percent": {"HSE06": 0, "r²SCAN": -6, "PBEsol": 0}}, "VASP's_error_in_b_in_HSE06_percent": 1}}}, "about_the_shells": "No symmetry was imposed on the runs. The approximate point group has those of the crystal's operations that keep the nearby atoms within 0.07 Å (0.2 Å in a flexible network, if its bonds match), and the main spins and their couplings within 15%, in HSE06 or on a mesh if one was run. Spins and tensors are averaged over it, since the supercell and its k-point often have less symmetry than the defect. Where they split like nuclei by more than that, the group found is too low. A shell is the nuclei of one element that lie about as far from the defect's middle and whose principal values match within about 5% of the largest, by symmetry or by chance. Its values are their mean, and its place, neighbours and axis are those of one of them. Only the defect's own atoms, those with the most spin and the most strongly coupled are given, and none that lies nearly as close to the defect's image in the next cell. The values are for one frozen structure, whose spin can be gathered on fewer atoms than ESR finds. A real centre that hops or tunnels between like distortions shows their average, and one on another of the host's sites may differ.", "approximate_point_group": "C3v", "shells": [{"nucleus": "¹H", "count": 1, "role": "the defect's own and the one with the most spin in HSE06", "place_Å": "0.53 -0.53 0.53", "neighbours": "1 Na at 1.84 Å, 3 Mg at 1.86 Å and 4 O at 1.95 to 2.00 Å", "spin_on_each_atom": {"HSE06": 0.536, "DD-PBE0": 0.55, "r²SCAN": 0.521, "PBEsol": 0.479}, "spin_in_its_sphere_in_HSE06": {"s": 0.32, "p": 0.001}, "isotropic_a_MHz": {"HSE06": 1246, "DD-PBE0": 1285, "r²SCAN": 1252, "PBEsol": 1077}, "axial_b_MHz": {"HSE06": -0.21, "DD-PBE0": -0.19, "r²SCAN": -0.15, "PBEsol": -0.4}, "principal_values_in_HSE06_MHz": [1247, 1247, 1246]}, {"nucleus": "²³Na", "count": 1, "role": "the defect's own", "place_Å": "-0.53 0.53 -0.53", "from_the_nearest_atom_with_the_most_spin_Å": 1.84, "neighbours": "1 H at 1.84 Å and 6 O at 2.18 to 2.30 Å", "spin_on_each_atom": {"HSE06": 0.002, "DD-PBE0": 0.001, "r²SCAN": 0.002, "PBEsol": 0.003}, "spin_in_its_sphere_in_HSE06": {"p": 0.002}, "isotropic_a_MHz": {"HSE06": 2.99, "DD-PBE0": 2.69, "r²SCAN": 2.69, "PBEsol": 6.3}, "axial_b_MHz": {"HSE06": 4.72, "DD-PBE0": 4.84, "r²SCAN": 4.3, "PBEsol": 4.18}, "principal_values_in_HSE06_MHz": [12.4, -1.73, -1.73], "axis_of_b_in_HSE06": "0.58 -0.58 0.58", "quadrupole_coupling_eQVzz/h_MHz": {"HSE06": -0.82, "DD-PBE0": -0.74, "r²SCAN": -0.96, "PBEsol": -0.89}, "η_in_HSE06": 0.0}, {"nucleus": "¹⁷O", "count": 3, "place_Å": "-0.54 -1.77 -0.54", "from_the_nearest_atom_with_the_most_spin_Å": 1.95, "neighbours": "1 H at 1.95 Å, 5 Mg at 1.98 to 2.17 Å and 1 Na at 2.30 Å", "spin_on_each_atom": {"HSE06": 0.108, "DD-PBE0": 0.106, "r²SCAN": 0.111, "PBEsol": 0.112}, "spin_in_its_sphere_in_HSE06": {"s": 0.01, "p": 0.09}, "isotropic_a_MHz": {"HSE06": -80.5, "DD-PBE0": -82.9, "r²SCAN": -84.7, "PBEsol": -76.1}, "core's_part_of_a_in_HSE06_MHz": 14.3, "axial_b_MHz": {"HSE06": -18.2, "DD-PBE0": -18.1, "r²SCAN": -18.8, "PBEsol": -17.9}, "principal_values_in_HSE06_MHz": [-117, -62.3, -62.3], "axis_of_b_in_HSE06": "0.55 0.62 0.55", "quadrupole_coupling_eQVzz/h_MHz": {"HSE06": 1.25, "DD-PBE0": 1.26, "r²SCAN": 1.24, "PBEsol": 1.19}, "η_in_HSE06": 0.37}, {"nucleus": "¹⁷O", "count": 1, "place_Å": "1.68 -1.68 1.68", "from_the_nearest_atom_with_the_most_spin_Å": 2.0, "neighbours": "1 H at 2.00 Å and 6 Mg at 2.05 to 2.19 Å", "spin_on_each_atom": {"HSE06": 0.096, "DD-PBE0": 0.094, "r²SCAN": 0.097, "PBEsol": 0.099}, "spin_in_its_sphere_in_HSE06": {"s": 0.009, "p": 0.08}, "isotropic_a_MHz": {"HSE06": -74.5, "DD-PBE0": -76.5, "r²SCAN": -78.1, "PBEsol": -72.1}, "core's_part_of_a_in_HSE06_MHz": 12.7, "axial_b_MHz": {"HSE06": -16.4, "DD-PBE0": -16.3, "r²SCAN": -16.6, "PBEsol": -16.0}, "principal_values_in_HSE06_MHz": [-107, -58.2, -58.2], "axis_of_b_in_HSE06": "0.58 -0.58 0.58", "quadrupole_coupling_eQVzz/h_MHz": {"HSE06": -0.04, "DD-PBE0": -0.01, "r²SCAN": -0.04, "PBEsol": -0.1}}, {"nucleus": "²⁵Mg", "count": 3, "place_Å": "1.62 -1.62 -0.50", "from_the_nearest_atom_with_the_most_spin_Å": 1.86, "neighbours": "1 H at 1.86 Å and 6 O at 2.09 to 2.19 Å", "spin_on_each_atom": {"HSE06": 0.0, "DD-PBE0": -0.001, "r²SCAN": 0.0, "PBEsol": 0.003}, "spin_in_its_sphere_in_HSE06": {"s": -0.001, "p": 0.001, "d": 0.003}, "isotropic_a_MHz": {"HSE06": 2.16, "DD-PBE0": 2.45, "r²SCAN": 1.85, "PBEsol": 0.04}, "axial_b_MHz": {"HSE06": -0.83, "DD-PBE0": -0.85, "r²SCAN": -0.8, "PBEsol": -0.76}, "principal_values_in_HSE06_MHz": [2.99, 2.99, 0.49], "axis_of_b_in_HSE06": "-0.58 0.58 0.58", "quadrupole_coupling_eQVzz/h_MHz": {"HSE06": -1.61, "DD-PBE0": -1.45, "r²SCAN": -1.92, "PBEsol": -1.83}, "η_in_HSE06": 0.93}, {"nucleus": "²⁵Mg", "count": 3, "place_Å": "-0.49 -3.75 -0.49", "from_the_nearest_atom_with_the_most_spin_Å": 3.53, "neighbours": "6 O at 1.98 to 2.12 Å", "spin_on_each_atom": {"HSE06": 0.003, "DD-PBE0": 0.002, "r²SCAN": 0.003, "PBEsol": 0.004}, "isotropic_a_MHz": {"HSE06": -0.93, "DD-PBE0": -0.77, "r²SCAN": -1.04, "PBEsol": -1.71}, "axial_b_MHz": {"HSE06": -0.18, "DD-PBE0": -0.17, "r²SCAN": -0.19, "PBEsol": -0.19}, "principal_values_in_HSE06_MHz": [-1.29, -0.8, -0.7], "axis_of_b_in_HSE06": "-0.09 0.99 -0.09", "quadrupole_coupling_eQVzz/h_MHz": {"HSE06": -7.32, "DD-PBE0": -7.33, "r²SCAN": -7.42, "PBEsol": -6.84}, "η_in_HSE06": 0.01}, {"nucleus": "²⁵Mg", "count": 3, "place_Å": "1.62 -3.73 1.62", "from_the_nearest_atom_with_the_most_spin_Å": 3.55, "neighbours": "6 O at 2.05 to 2.11 Å", "spin_on_each_atom": {"HSE06": 0.002, "DD-PBE0": 0.002, "r²SCAN": 0.002, "PBEsol": 0.003}, "isotropic_a_MHz": {"HSE06": -0.53, "DD-PBE0": -0.42, "r²SCAN": -0.59, "PBEsol": -1.08}, "axial_b_MHz": {"HSE06": -0.14, "DD-PBE0": -0.13, "r²SCAN": -0.14, "PBEsol": -0.14}, "principal_values_in_HSE06_MHz": [-0.8, -0.44, -0.34], "axis_of_b_in_HSE06": "0.02 1.00 0.02", "quadrupole_coupling_eQVzz/h_MHz": {"HSE06": -2.66, "DD-PBE0": -2.66, "r²SCAN": -2.76, "PBEsol": -2.46}, "η_in_HSE06": 0.13}, {"nucleus": "²⁵Mg", "count": 6, "place_Å": "-0.49 -1.60 -2.58", "from_the_nearest_atom_with_the_most_spin_Å": 3.45, "neighbours": "6 O at 2.05 to 2.14 Å", "spin_on_each_atom": {"HSE06": 0.001, "DD-PBE0": 0.001, "r²SCAN": 0.002, "PBEsol": 0.002}, "isotropic_a_MHz": {"HSE06": -0.33, "DD-PBE0": -0.24, "r²SCAN": -0.36, "PBEsol": -0.78}, "axial_b_MHz": {"HSE06": -0.13, "DD-PBE0": -0.12, "r²SCAN": -0.13, "PBEsol": -0.13}, "principal_values_in_HSE06_MHz": [-0.58, -0.25, -0.14], "axis_of_b_in_HSE06": "0.00 -0.06 1.00", "quadrupole_coupling_eQVzz/h_MHz": {"HSE06": -2.67, "DD-PBE0": -2.67, "r²SCAN": -2.67, "PBEsol": -2.45}, "η_in_HSE06": 0.07}], "agreement_between_methods": {"about": "Each is against HSE06. The overlap is 1 − Σ|s − s′|/Σ(|s| + |s′|) over all atoms, and is 1 where their spins are the same. The counts and the mean are over the shells above that have a principal value of 5 MHz or more in HSE06, and the mean is of the changes' sizes, in the principal value whose axis lies nearest to that of HSE06's largest.", "DD-PBE0": {"overlap_of_the_atoms'_spins": 0.99, "shells_with_the_same_sign_of_a": "4 of 4", "same_strongest_shell": true, "mean_change_in_the_largest_principal_value_percent": 2}, "r²SCAN": {"overlap_of_the_atoms'_spins": 0.98, "shells_with_the_same_sign_of_a": "4 of 4", "same_strongest_shell": true, "mean_change_in_the_largest_principal_value_percent": 4}, "PBEsol": {"overlap_of_the_atoms'_spins": 0.94, "shells_with_the_same_sign_of_a": "4 of 4", "same_strongest_shell": true, "mean_change_in_the_largest_principal_value_percent": 10}}, "host_crystal": {"space_group": "Fm-3m", "primitive_cell_Å": ["2.1019 -2.1019 0.0000", "-2.1019 0.0000 -2.1019", "2.1019 2.1019 0.0000"], "supercell_matrix": [[1, 4, 5], [-1, -2, 3], [3, -2, -1]], "nearest_image_Å": 12.6}, "run_times": ["a rough start in PBEsol or PBEsol+U, an HSE06 relaxation, and the couplings in HSE06 and then in the three other methods, in VASP (161 atoms): 2,372 s on 16 vCPUs (Intel Xeon)."]}